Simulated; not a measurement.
{"formula": "W2MoTe4S2", "space_group": "P3m1", "property": "Bader charges", "method": {"name": "r²SCAN+rVV10, with Bader's analysis of the density", "program": "our DFT code", "known_error": "In our tests on over 100 crystals, our DFT code's and VASP's mean charges of an element differed by 0.01 e in the median, and by about 0.3 e at most, in perchlorates, where our DFT code's match a calculation with all the electrons."}, "notes": ["Sites are numbered by element in the order of the structure's list, and are given only where an element's atoms differ by 0.05 e or more.", "A Bader charge is not an oxidation state: in a salt it's usually smaller, and in an alloy it also counts how the atoms share the space.", "Our own script averages the atoms' charges, and gives any maximum of the density on a bond between two like atoms of a non-metal or metalloid to those atoms.", "Electrons between the atoms, as in an electride, count as an atom's unless the density has a maximum there.", "The values leave out spin–orbit coupling."], "caution": "The crystal's structure or ground state is in some doubt; see the notes after the results.", "values": {"mean_charges_e": {"W": 1.1, "Mo": 0.63, "Te": -0.32, "S": -0.78}, "charges_of_unlike_sites_e": {"W1": 1.51, "W2": 0.68}, "mean_basin_volumes_Å3": {"W": 15.1, "Mo": 15.5, "Te": 29.2, "S": 24.6}}, "structure": {"cell": {"a": 3.398, "c": 21.183}, "sites": [["W", "1a", 0, 0, 0], ["W", "1b", "1/3", "2/3", 0.3138], ["Mo", "1a", 0, 0, 0.6559], ["Te", "1a", 0, 0, 0.2261], ["Te", "1a", 0, 0, 0.4015], ["Te", "1b", "1/3", "2/3", 0.5685], ["Te", "1b", "1/3", "2/3", 0.7433], ["S", "1b", "1/3", "2/3", 0.0705], ["S", "1b", "1/3", "2/3", 0.9296]], "relaxed_in": "r²SCAN+rVV10", "starting_structure": "a calculated one from the Alexandria database"}, "ground_state": {"method": "r²SCAN+rVV10", "program": "our DFT code", "energy_above_hull_meV_per_atom": 102, "magnetic_order": "none"}, "notes_on_the_results": {"notes": ["The remaining notes are on the crystal's structure and ground state.", "The ground state's bands, in r²SCAN+rVV10, touch or overlap only slightly, and that functional can close a real gap."]}, "run_times": {"this_property": ["Our DFT code, r²SCAN+rVV10 single point with Bader charges (9 atoms, 450 k-points): 82 s on 4 vCPUs (Intel Xeon)."]}}